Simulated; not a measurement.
{"formula": "RuIr", "space_group": "Pmma", "property": "electric field gradients and quadrupole couplings", "method": {"name": "r²SCAN", "program": "dft", "known_error": "These runs use's own PAW data, which differ from the ground state's."}, "notes": ["The gradients are for atoms at rest. Vzz is the tensor's principal value of largest size. A coupling is the size of eQVzz/h, for the isotope's tabulated quadrupole moment Q (Stone, IAEA, INDC(NDS)-0833, 2021).", "Spin–orbit coupling is left out, which can move the gradients at and beside Ir. In our tests it moved some heavy elements' by next to nothing, and Bi's in Bi₂Se₃ by over half."], "caution": "Some of these results are doubtful; see the notes after them.", "structure": {"cell": {"a": 4.317, "b": 2.718, "c": 4.718}, "sites": [["Ru", "2e", 0.25, 0, 0.1654], ["Ir", "2f", 0.25, 0.5, 0.6676]], "relaxed_in": "r²SCAN", "starting_structure": "a calculated one from the Alexandria database"}, "values": {"sites": {"Ru": {"Vzz_1e21_V_per_m2": 0.22, "asymmetry": 0.97, "isotope": "101Ru", "quadrupole_coupling_size_MHz": 2.41, "highest_NQR_line_MHz": 0.64}, "Ir": {"Vzz_1e21_V_per_m2": 0.54, "asymmetry": 0.38, "Vzz_axis": "along b (towards a neighbouring Ir)", "isotope": "191Ir", "quadrupole_coupling_size_MHz": 10.7, "highest_NQR_line_MHz": 5.47}}}, "ground_state": {"method": "r²SCAN", "program": "dft", "energy_above_hull_meV_per_atom": 0, "magnetic_order": "none"}, "notes_on_the_results": {"notes": ["At Ir, a coarser mesh of k-points changes the gradient by 10%.", "By Löwdin's projections in the DFT code, Ir's d orbitals hold 7.81 electrons, and dxy + dx²−y² − (dxz + dyz)/2 − dz² is −0.02, with z along the axis of Vzz. These counts move charge from anions to cations, so they compare only between sites with like neighbours, and to about 0.03 electron. A positive imbalance makes Vzz more positive, but uneven p orbitals, which aren't counted, often outweigh it.", "The gradient at Ir is less sure than the known error says.", "At Ru, a coarser mesh of k-points may change the gradient by up to a quarter, or by 0.04 × 10²¹ V/m² where it is small.", "Where the asymmetry is near 1, Vzz's sign and axis say little."]}, "run_times": {"this_property": ["r²SCAN single point with electric field gradients (4 atoms, 17,748 k-points): 3.9 min on 4 vCPUs (Intel Xeon).", "r²SCAN single point with electric field gradients on a coarser k-mesh as a check (4 atoms, 7,056 k-points): 76 s on 4 vCPUs (Intel Xeon).", "r²SCAN single point (4 atoms, 3,740 k-points): 27 s on 4 vCPUs (AMD EPYC).", "Together these used 23 vCPU-minutes."]}}